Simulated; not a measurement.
{"formula": "C8H24FeN2Se10Sn4", "space_group": "I-4", "property": "orbital make-up of the electronic states", "method": {"name": "r²SCAN+rVV10, with Löwdin's projections of the states", "program": "our DFT code", "known_error": "In our tests on 61 crystals, our DFT code and VASP agreed within 0.05 eV on a centre and 1 point on a share nine times in ten, but another choice of orbitals often changes a share by 10 to 60% of itself, and typically moves a centre by 0.1 eV, or by 0.3 for an early metal's d and 0.7 for a metal's p."}, "notes": ["Our DFT code projects the states on free atoms' orbitals, made orthogonal by Löwdin's method, and our own script averages over energy, so counts and shares are approximate.", "A shell's centre is the mean energy of the middle 80% of its filled states, over all its element's atoms, and its marks are the means around their 10% and 90% points. Its count includes its share of the bonds, so a formally empty shell has one too.", "What a shell has below the lowest energy that is counted, as in the 2s bands of N, O and F, is left out, so its count can be short.", "Energies are from the valence-band top, and states are counted down to −12 eV, or −17 for Sn 5s. A shell may have gaps between its marks, so its centre is a mean and needn't be a level. Weight in a distant band can pull a mark far out, and the centre too.", "The shares of the highest filled and the lowest empty state are means over any states that are degenerate with them. Those within 0.3 eV can differ, since a flatter band nearby can outweigh that state.", "The rest of the states lies in shells that aren't named, such as most elements' outer s, or in no orbital, as between the atoms. Most metals' empty p shells aren't projected on, so their neighbours' counts and shares take in part of that weight.", "These states are calculated without spin–orbit coupling, which would split Se 4p and Sn 5p.", "The remaining notes are on the crystal's structure and ground state.", "Without a U, the gap in r²SCAN+rVV10 of a compound with moments on an open d shell can be several times too narrow.", "r²SCAN+rVV10 can choose the wrong magnetic order, or give one to a crystal that really has none."], "caution": "The crystal's structure or ground state is in some doubt; see the notes after the results.", "values": {"filled_shells": {"N 2p": {"electrons_per_atom": 2.3, "centre_eV": -8.32, "lower_mark_eV": -9.8, "upper_mark_eV": -6.2}, "H 1s": {"electrons_per_atom": 0.6, "centre_eV": -7.09, "lower_mark_eV": -9.7, "upper_mark_eV": -6.2}, "Fe 3d": {"electrons_per_atom": 6.3, "centre_eV": -3.18, "lower_mark_eV": -4.6, "upper_mark_eV": -0.4}, "Sn 5s": {"electrons_per_atom": 1.3, "centre_eV": -8.95, "lower_mark_eV": -14.3, "upper_mark_eV": -6.3}, "Sn 5p": {"electrons_per_atom": 1.6, "centre_eV": -4.08, "lower_mark_eV": -5.1, "upper_mark_eV": -2.7}, "C 2p": {"electrons_per_atom": 3.0, "centre_eV": -7.26, "lower_mark_eV": -9.7, "upper_mark_eV": -6.2}, "Se 4p": {"electrons_per_atom": 4.6, "centre_eV": -2.9, "lower_mark_eV": -5.6, "upper_mark_eV": -1.6}}, "shares_within_0.3_eV_of_the_valence_band_top_percent": {"Fe 3d": 76, "Se 4p": 10, "Sn 5s": 5, "Sn 5p": 3, "the rest": 4}, "shares_within_0.3_eV_of_the_conduction_band_bottom_percent": {"Se 4p": 39, "Fe 3d": 27, "Sn 5s": 23, "Sn 5p": 2, "H 1s": 1, "the rest": 7}, "shares_of_the_highest_filled_state_percent": {"Fe 3d": 77, "Se 4p": 12, "Sn 5s": 4, "Sn 5p": 3, "the rest": 4}, "shares_of_the_lowest_empty_state_percent": {"Se 4p": 45, "Sn 5s": 28, "Fe 3d": 11, "H 1s": 3, "C 2p": 1, "the rest": 12}, "other_spins_edge_below_the_valence_band_top_eV": 0.64, "other_spins_edge_above_the_conduction_band_bottom_eV": 0.02, "top_and_bottom_have_opposite_spins": false}, "structure": {"cell": {"a": 9.816, "c": 15.344}, "sites": [["N", "2a", 0, 0, 0], ["N", "2c", 0, 0.5, 0.25], ["H", "8g", 0.0226, 0.15, 0.0963], ["H", "8g", 0.0556, 0.3624, 0.1519], ["H", "8g", 0.0528, 0.7066, 0.2354], ["H", "8g", 0.0649, 0.1384, 0.9029], ["H", "8g", 0.0943, 0.378, 0.3454], ["H", "8g", 0.1021, 0.8118, 0.0143], ["Fe", "2b", 0, 0, 0.5], ["Sn", "8g", 0.0793, 0.3097, 0.6563], ["C", "8g", 0.0325, 0.6194, 0.1934], ["C", "8g", 0.0593, 0.8906, 0.0562], ["Se", "4f", 0, 0.5, 0.5539], ["Se", "8g", 0.1153, 0.7811, 0.7489], ["Se", "8g", 0.118, 0.8165, 0.4266]], "relaxed_in": "r²SCAN+rVV10", "starting_structure": "a calculated one from the Materials Project"}, "ground_state": {"method": "r²SCAN+rVV10", "program": "our DFT code", "energy_above_hull_meV_per_atom": 79, "magnetic_order": "ferromagnetic", "kind_of_order_is_decided_in_this_method": false}, "notes_on_the_results": {"notes": ["The remaining notes are on the crystal's structure and ground state.", "The magnetic order is undecided, since the lowest states are too close to rank with confidence. The spins lie 9.8 Å or more apart and hardly couple, so they would be paramagnetic at all but the lowest temperatures."]}, "run_times": {"this_property": ["Our DFT code, r²SCAN+rVV10 single point with density of states (49 atoms, 4×4×4 k-mesh, 8×8×8 k-mesh for the density of states, spin-polarised): 16 min on 16 vCPUs (Intel Xeon)."]}}